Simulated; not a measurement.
{"formula": "C10H18MnN4O10", "space_group": "C2/m", "property": "effective masses", "method": {"name": "r²SCAN+U+rVV10 without spin–orbit coupling or phonons, as the bare bands' conductivity masses, averaged over each edge's carriers at 300 K", "program": "The DFT code and BoltzTraP2 26.3.1"}, "notes": ["A carrier's mass is the harmonic mean over directions.", "The distance to the next band is the least at one k-point, among the states within 0.1 eV of the edge.", "A density-of-states mass is that of one band with both spins which would hold as many carriers.", "The moments are held in their order, which a real crystal may have lost at 300 K. Another order, even of nearly the same energy, can halve or double a heavy mass.", "Values are capped at 50 mₑ. A heavier mass is only rough, and the interpolation's noise can make it far too light.", "These masses can depend strongly on the U, and with the same U two codes differed by a quarter in one of our tests. Real carriers in such a crystal may hop as small polarons, which are left out.", "Coordinates of k are in the reciprocal axes of the conventional cell.", "The remaining notes are on the crystal's structure and ground state.", "In our tests on oxides of divalent Mn or Ni, the gap in r²SCAN with a U was mostly too narrow, by up to 1.8 eV.", "r²SCAN+U+rVV10 can choose the wrong magnetic order, or give one to a crystal that really has none."], "caution": "Some of these results are doubtful; see the notes after them.", "structure": {"cell": {"a": 18.991, "b": 6.489, "c": 6.176, "beta": 98.78}, "sites": [["N", "4i", 0.1081, 0, 0.8949], ["N", "4i", 0.1661, 0, 0.0465], ["H", "4i", 0.0638, 0, 0.57], ["H", "4i", 0.1808, 0, 0.432], ["H", "4i", 0.2742, 0, 0.1137], ["H", "4i", 0.3883, 0, 0.3748], ["H", "4i", 0.3959, 0, 0.1245], ["H", "8j", 0.0087, 0.3246, 0.7253], ["H", "8j", 0.0701, 0.3259, 0.2251], ["Mn", "2a", 0, 0, 0], ["C", "4i", 0.1133, 0, 0.6826], ["C", "4i", 0.1785, 0, 0.6064], ["C", "4i", 0.2296, 0, 0.9813], ["C", "4i", 0.2391, 0, 0.7611], ["C", "4i", 0.3119, 0, 0.6928], ["O", "4i", 0.3148, 0, 0.493], ["O", "4i", 0.3657, 0, 0.8438], ["O", "4i", 0.4237, 0, 0.2721], ["O", "8j", 0.0313, 0.234, 0.2519]], "relaxed_in": "r²SCAN+U+rVV10 (U = 1.7 eV on Mn)", "starting_structure": "a measured one from the Crystallography Open Database"}, "values": {"electron_mass_mₑ": 5.2, "electron_masses_by_direction_mₑ": {"along b": 3.5, "at 3° from the normal to the bc plane": 5.1, "at 3° from c": 11}, "electron_density_of_states_mass_mₑ": 4.5, "effective_density_of_conduction_states_at_300_K_per_cm3": 2.4e+20, "conduction_bottom_at": "zone-boundary point k = (0, 0, 0.5)", "distance_to_the_next_conduction_band_of_its_spin_eV": 0.22, "distance_to_the_conduction_bottom_of_the_other_spin_eV": 0.01, "hole_mass_mₑ": 20, "hole_masses_by_direction_mₑ": {"along c": 7.3, "along b": "over 50", "normal to the bc plane": "over 50"}, "hole_density_of_states_mass_mₑ": 8.5, "effective_density_of_valence_states_at_300_K_per_cm3": 6.3e+20, "valence_top_at": "zone-boundary point k = (0.5, 0.5, −0.5)", "distance_to_the_next_valence_band_of_its_spin_eV": 0.29, "distance_to_the_valence_top_of_the_other_spin_eV": 1.42}, "ground_state": {"method": "r²SCAN+U+rVV10", "program": "dft", "energy_above_hull_meV_per_atom": 186, "magnetic_order": "ferromagnetic", "kind_of_order_is_decided_in_this_method": false}, "notes_on_the_results": {"notes": ["Holes, whose edge lies at the zone-boundary point k = (0.5, 0.5, −0.5): 7.35 mₑ along c, 70 along b and 950 normal to the bc plane, with a harmonic mean of 19.8. Their density-of-states mass, that of one band with both spins which would hold as many carriers as all their valleys do, is 8.53 mₑ. At the edge's own wavevector, the next band of its spin lies 0.50 eV lower. Among the states within 0.1 eV of the edge, that vertical distance falls to about 0.29 eV. The other spin's edge lies about 1.42 eV lower.", "The gap of these bands, 1.52 eV, is well under HSE06's, 2.70, so their edges may be other states than the real ones, or have other shapes.", "The remaining notes are on the crystal's structure and ground state.", "Its volume ends 6% smaller than in the measured structure from which it began. The calculation leaves out thermal and zero-point expansion.", "The magnetic order is undecided, since the lowest states are too close to rank with confidence.", "The gap depends on the order: in r²SCAN+U+rVV10 and on the same k-points, another state, with opposed spins and no net moment, has a gap that is 0.06 eV wider."], "on_the_method": {"known_error": "We have no test on magnets or on crystals of molecules or on bands as narrow as its electrons' and holes', whose masses depend strongly on the functional and the U, and whose real carriers often hop as small polarons."}}, "run_times": {"this_property": ["r²SCAN+U+rVV10 single point with band energies, 5 runs (43 atoms, 120 k-points, spin-polarised): from 16 s (bands at 5 k-points) to 71 s (bands at 320 k-points) on 16 vCPUs (AMD EPYC), summing to 3.9 min.", "BoltzTraP2, band interpolation and Boltzmann transport (43 atoms, 6 bands, 307 irreducible k-points): 6 s on 4 vCPUs (AMD EPYC).", "Together these used 63 vCPU-minutes."]}}